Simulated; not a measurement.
{"formula": "CaInTaO5", "space_group": "C2/c", "property": "effective masses", "method": {"name": "r²SCAN without spin–orbit coupling or phonons, as the bare bands' conductivity masses, averaged over each edge's carriers at 300 K", "program": "The DFT code and BoltzTraP2 26.3.1", "known_error": "We have no test on bands as narrow as its holes', whose masses depend strongly on the functional, and whose real carriers often hop as small polarons, while in our tests the electrons' masses of 12 semiconductors were 8% off HSE06's."}, "notes": ["A carrier's mass is the harmonic mean over directions.", "The distance to the next band is the least at one k-point, among the states within 0.1 eV of the edge.", "Values are capped at 50 mₑ. A heavier mass is only rough, and the interpolation's noise can make it far too light.", "Coordinates of k are in the reciprocal axes of the conventional cell.", "The remaining notes are on the crystal's structure and ground state.", "In a wide-gap oxide of Ti, V, Nb, Ta, Mo or W, the gap in r²SCAN is typically 0 to 15% below the measured edge of absorption, by our tests."], "caution": "The crystal's structure or ground state is in some doubt; see the notes after the results.", "structure": {"cell": {"a": 7.721, "b": 9.151, "c": 7.776, "beta": 118.78}, "sites": [["Ca", "4e", 0, 0.3053, 0.25], ["In", "4e", 0, 0.6631, 0.25], ["Ta", "4a", 0, 0, 0], ["O", "4e", 0, 0.0415, 0.25], ["O", "8f", 0.0147, 0.2172, 0.5367], ["O", "8f", 0.2091, 0.4977, 0.8631]], "relaxed_in": "r²SCAN", "starting_structure": "a calculated one from the Open Quantum Materials Database"}, "values": {"electron_mass_mₑ": 0.53, "electron_masses_by_direction_mₑ": {"along b": 0.44, "normal to the bc plane": 0.47, "along c": 0.79}, "electron_density_of_states_mass_mₑ": 0.53, "effective_density_of_conduction_states_at_300_K_per_cm3": 9.7e+18, "conduction_bottom_at": "Γ", "distance_to_the_next_conduction_band_eV": 1.05, "hole_mass_mₑ": 4.3, "hole_masses_by_direction_mₑ": {"at 11° from the normal to the bc plane": 2.1, "at 11° from c": 4.4, "along b": "over 50"}, "hole_density_of_states_mass_mₑ": 8.8, "effective_density_of_valence_states_at_300_K_per_cm3": 6.5e+20, "valence_top_at": "near k = (0.52, 0.07, −0.04)", "distance_to_the_next_valence_band_eV": 0.33}, "ground_state": {"method": "r²SCAN", "program": "dft", "energy_above_hull_meV_per_atom": 126, "magnetic_order": "none"}, "notes_on_the_results": {"notes": ["Holes, whose edge lies at a point near k = (0.52, 0.07, −0.04): 2.15 mₑ at 11° from the normal to the bc plane, 4.37 at 11° from c and 210 along b, with a harmonic mean of 4.30. Their density-of-states mass, with all bands and valleys, is 8.78 mₑ. At the edge's own wavevector, the next band lies 0.49 eV lower. Among the states within 0.1 eV of the edge, that vertical distance falls to about 0.33 eV.", "The remaining notes are on the crystal's structure and ground state.", "The crystal's relaxation moved far from the starting structure."]}, "run_times": {"this_property": ["r²SCAN single point with band energies, 5 runs (16 atoms, 36 k-points): from 8 s (bands at 151 k-points) to 16 s (bands at 320 k-points) on 16 vCPUs (AMD EPYC), summing to 61 s.", "r²SCAN single point with band energies (16 atoms, 36 k-points, bands at 1 k-point): 8 s on 4 vCPUs (AMD EPYC).", "BoltzTraP2, band interpolation and Boltzmann transport (16 atoms, 3 bands, 483 irreducible k-points): 5 s on 4 vCPUs (AMD EPYC).", "Together these used 17 vCPU-minutes."]}}